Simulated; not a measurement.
{"formula": "Cs2LiAsO4", "space_group": "Cmc2_1", "property": "Seebeck coefficient against doping and temperature", "of": {"carriers": "electrons"}, "method": {"name": "Boltzmann equation at a constant relaxation time, on HSE06's bands with spin–orbit coupling, as our own script fitted them to its levels and r²SCAN's", "program": "The DFT code and BoltzTraP2 26.3.1", "known_error": "In our only tests with gaps over 1 eV in r²SCAN, on three oxides and TiCoSb, whose gaps reach 2.2 eV, it fell short of all 14 measured coefficients, typically by a third. Our checks add no k-points between the lines that a note describes, so a value can occasionally be off by several times what they show, above all where many bands cross near an edge, as in a supercell."}, "notes": ["Each mass is that of one parabolic band with as many electrons and the same conductivity or Seebeck coefficient.", "The values without an axis are for grains of all orientations side by side.", "While one sign of carrier conducts, the coefficient depends on how the relaxation time changes with energy, and not on its length. The second set of values has scattering in proportion to the density of states, which in doped crystals missed measurements by more, nearly always falling short, and sometimes had the wrong sign.", "The highest power factor is sought among the dopings of 10¹⁷ to 10²¹ per cm³ that give the coefficient the carriers' own sign, and leave the Fermi level within 0.5 eV of the gap.", "Doping only moves the Fermi level in the static crystal's bands, which is crude at 10²¹ per cm³. Phonon drag and polarons are left out, and whether the crystal can be so doped or so heated isn't calculated.", "The remaining notes are on the crystal's structure and ground state.", "The gap in r²SCAN is typically 20 to 30% too narrow, by our tests."], "caution": "Some of these results are doubtful; see the notes after them.", "structure": {"cell": {"a": 5.979, "b": 12.261, "c": 8.201}, "sites": [["Cs", "4a", 0, 0.0664, 0], ["Cs", "4a", 0, 0.3953, 0.1466], ["Li", "4a", 0, 0.2067, 0.4165], ["As", "4a", 0, 0.3017, 0.7023], ["O", "4a", 0, 0.1658, 0.6586], ["O", "4a", 0, 0.3619, 0.5152], ["O", "8b", 0.2321, 0.3383, 0.8073]], "relaxed_in": "r²SCAN", "starting_structure": "a measured one from the Crystallography Open Database"}, "values": {"net_doping_per_cm3": [1e+18, 1e+19, 1e+20, 1e+21], "seebeck_coefficient_microvolt_per_K": {"300 K": [-382, -193, -59, null], "600 K": [-473, -278, -110, null], "900 K": [-526, -330, -149, null]}, "seebeck_coefficient_with_scattering_by_density_of_states_microvolt_per_K": {"300 K": [-338, -154, -37, null], "600 K": [-425, -232, -74, null], "900 K": [-476, -281, -106, null]}, "seebeck_coefficient_by_axis_microvolt_per_K": {"a": {"300 K": [-382, -193, -59, null], "600 K": [-472, -278, -109, null], "900 K": [-526, -329, -148, null]}, "b": {"300 K": [-383, -194, -60, null], "600 K": [-473, -279, -110, null], "900 K": [-527, -331, -150, null]}, "c": {"300 K": [-382, -193, -59, null], "600 K": [-472, -278, -109, null], "900 K": [-526, -329, -148, null]}}, "conductivity_over_relaxation_time_1e18_per_ohm_m_s": {"300 K": [0.066, 0.65, 6.2, null], "600 K": [0.064, 0.64, 6.1, null], "900 K": [0.062, 0.62, 6.0, null]}, "conductivity_over_relaxation_time_by_axis_1e18_per_ohm_m_s": {"a": {"300 K": [0.06, 0.6, 5.7, null], "600 K": [0.058, 0.58, 5.6, null], "900 K": [0.057, 0.56, 5.4, null]}, "b": {"300 K": [0.074, 0.74, 7.0, null], "600 K": [0.072, 0.72, 6.9, null], "900 K": [0.07, 0.7, 6.8, null]}, "c": {"300 K": [0.063, 0.63, 5.9, null], "600 K": [0.061, 0.61, 5.8, null], "900 K": [0.059, 0.59, 5.7, null]}}, "fermi_level_above_the_conduction_band_bottom_eV": {"300 K": [-0.05, 0.02, 0.18, null], "600 K": [-0.16, -0.03, 0.16, null], "900 K": [-0.28, -0.1, 0.14, null]}, "conductivity_mass_in_electron_masses": {"300 K": [0.43, 0.43, 0.45, null], "600 K": [0.44, 0.44, 0.46, null], "900 K": [0.46, 0.46, 0.47, null]}, "seebeck_mass_in_electron_masses": {"300 K": [0.42, 0.42, 0.43, null], "600 K": [0.43, 0.43, 0.43, null], "900 K": [0.43, 0.43, 0.44, null]}, "highest_power_factor_over_relaxation_time_1e10_W_per_m_K2_s": {"300 K": 2.7, "600 K": 7.5, "900 K": 13}, "doping_at_that_power_factor_per_cm3": {"300 K": 3e+19, "600 K": 7e+19, "900 K": 1e+20}, "seebeck_coefficient_at_that_power_factor_microvolt_per_K": {"300 K": -129, "600 K": -133, "900 K": -139}, "gap_of_these_bands_eV": 5.82}, "ground_state": {"method": "r²SCAN", "program": "dft", "energy_above_hull_meV_per_atom": 0, "magnetic_order": "none"}, "notes_on_the_results": {"notes": ["The bands are r²SCAN's, corrected by a fit to HSE06's own levels at 38 k-points. Near the edges the fit misses a point that is left out of it by about 1 meV, on average.", "The bands have a gap of 5.82 eV, against a gap of 4.78 eV in r²SCAN with spin–orbit coupling.", "Within 0.3 eV of their bottom, the conduction bands have minima at Γ (one valley).", "The sums count the calculated bands' states within 1.2 eV of the band edges, with BoltzTraP2's limit on the Fermi function's argument (fd._FD_XMAX) set to 60. For the second set, our script finds the mean squared velocity at each energy in bins of 0.005 meV, on up to eight randomly shifted k-meshes.", "BoltzTraP2 interpolated the bands from 337 k-points that symmetry leaves distinct, and misses further points near the edges by about 1 meV. The crystal's lattice planes lie up to 8.2 Å apart, so each k-point near a band edge was put on a line of 16 across the zone, at right angles to those planes. As a check, the sums were repeated with lines of half as many, and with a Fourier series that is smoother from one line to the next, each time with other random shifts. That changes the given tables of Seebeck coefficients and conductivities by 4% or less, with a coefficient's size taken as at least 86 μV/K and at most 500.", "A null Seebeck coefficient at one doping is where the Fermi level would lie over 0.5 eV beyond the gap, which wasn't calculated."]}, "run_times": {"this_property": ["r²SCAN+SOC single point with band energies, 4 runs (16 atoms, 45 k-points): from 12 s (bands at 8 k-points) to 60 s (bands at 37 k-points) on 16 vCPUs, summing to 2.6 min.", "Gaussian-process model of a hybrid's correction to the bands, 3 runs: 2 s each on 4 vCPUs (AMD EPYC), summing to 6 s.", "HSE06+SOC single point with band energies, 2 runs (16 atoms, 18 k-points, light settings): 2.6 min (bands at 18 k-points) and 2.9 min (bands at 12 k-points) on 16 vCPUs (AMD EPYC).", "r²SCAN+SOC single point with band energies, 2 runs (16 atoms, 45 k-points): 88 s (bands at 119 k-points) and 2.3 min (bands at 118 k-points) on 16 vCPUs (Intel Xeon).", "BoltzTraP2, band interpolation and Boltzmann transport, 3 runs (16 atoms, 32 bands): from 28 s to 36 s (both of those: 337 irreducible k-points) on 4 vCPUs (AMD EPYC), summing to 95 s.", "BoltzTraP2, band interpolation and search for valleys (16 atoms, 32 bands, 106 irreducible k-points): 3 s on 4 vCPUs (AMD EPYC).", "Together these used 3.3 vCPU-hours."]}}